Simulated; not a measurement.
{"formula": "Zn2PtO4", "space_group": "P4_322", "property": "Seebeck coefficient against doping and temperature", "of": {"carriers": "holes"}, "method": {"name": "Boltzmann equation at a constant relaxation time, on HSE06's bands with spin–orbit coupling, as our own script fitted them to its levels and r²SCAN's", "program": "The DFT code and BoltzTraP2 26.3.1", "known_error": "In our only tests with gaps over 1 eV in r²SCAN, on three oxides and TiCoSb, whose gaps reach 2.2 eV, it fell short of all 14 measured coefficients, typically by a third. Our checks add no k-points between the lines that a note describes, so a value can occasionally be off by several times what they show, above all where many bands cross near an edge, as in a supercell."}, "notes": ["Each mass is that of one parabolic band with as many holes and the same conductivity or Seebeck coefficient.", "The values without an axis are for grains of all orientations side by side.", "While one sign of carrier conducts, the coefficient depends on how the relaxation time changes with energy, and not on its length. The second set of values has scattering in proportion to the density of states, which in doped crystals missed measurements by more, nearly always falling short, and sometimes had the wrong sign.", "Doping only moves the Fermi level in the static crystal's bands, which is crude at 10²¹ per cm³. Phonon drag and polarons are left out, and whether the crystal can be so doped or so heated isn't calculated.", "The remaining notes are on the crystal's structure and ground state.", "The gap of an oxide of Zn, Cd, In or tetravalent Sn in r²SCAN is often half the real one."], "caution": "Some of these results are doubtful; see the notes after them.", "structure": {"cell": {"a": 6.051, "c": 8.512}, "sites": [["Zn", "4a", 0, 0.2298, 0], ["Zn", "4c", 0.2529, 0.2529, 0.625], ["Pt", "4b", 0.5, 0.2449, 0], ["O", "8d", 0.0148, 0.2609, 0.2442], ["O", "8d", 0.2554, 0.4775, 0.013]], "relaxed_in": "r²SCAN", "starting_structure": "a guess, made by putting other elements into another crystal's structure, and relaxing or resizing it with learned potentials"}, "values": {"net_doping_per_cm3": [1e+18, 1e+19, 1e+20, 1e+21], "seebeck_coefficient_microvolt_per_K": {"300 K": [665, 468, 275, 115], "600 K": [767, 569, 372, 183], "900 K": [815, 617, 419, 224]}, "seebeck_coefficient_with_scattering_by_density_of_states_microvolt_per_K": {"300 K": [592, 394, 200, 34], "600 K": [695, 497, 300, 112], "900 K": [756, 558, 360, 168]}, "seebeck_coefficient_by_axis_microvolt_per_K": {"a": {"300 K": [673, 475, 282, 120], "600 K": [770, 572, 374, 184], "900 K": [816, 618, 419, 224]}, "c": {"300 K": [644, 447, 253, 99], "600 K": [757, 559, 362, 178], "900 K": [813, 614, 417, 224]}}, "conductivity_over_relaxation_time_1e18_per_ohm_m_s": {"300 K": [0.0056, 0.056, 0.54, 4.0], "600 K": [0.0031, 0.03, 0.3, 2.5], "900 K": [0.002, 0.02, 0.2, 1.8]}, "conductivity_over_relaxation_time_by_axis_1e18_per_ohm_m_s": {"a": {"300 K": [0.0063, 0.063, 0.61, 4.7], "600 K": [0.0036, 0.036, 0.35, 3.0], "900 K": [0.0023, 0.023, 0.23, 2.1]}, "c": {"300 K": [0.0043, 0.043, 0.4, 2.5], "600 K": [0.002, 0.02, 0.2, 1.6], "900 K": [0.0013, 0.013, 0.13, 1.1]}}, "fermi_level_below_the_valence_band_top_eV": {"300 K": [-0.14, -0.08, -0.02, 0.06], "600 K": [-0.35, -0.23, -0.11, 0.02], "900 K": [-0.59, -0.41, -0.23, -0.05]}, "conductivity_mass_in_electron_masses": {"300 K": [5.0, 5.0, 5.2, 7.1], "600 K": [9.2, 9.2, 9.4, 11], "900 K": [14, 14, 14, 16]}, "seebeck_mass_in_electron_masses": {"300 K": [3.8, 3.8, 3.9, 4.3], "600 K": [4.2, 4.2, 4.2, 4.1], "900 K": [4.0, 4.0, 4.0, 3.9]}, "highest_power_factor_over_relaxation_time_1e10_W_per_m_K2_s": {"300 K": 5.7, "600 K": 8.5, "900 K": 8.9}, "doping_at_that_power_factor_per_cm3": {"300 K": 5e+20, "600 K": 1e+21, "900 K": 1e+21}, "seebeck_coefficient_at_that_power_factor_microvolt_per_K": {"300 K": 154, "600 K": 186, "900 K": 224}, "gap_of_these_bands_eV": 3.48}, "ground_state": {"method": "r²SCAN", "program": "dft", "energy_above_hull_meV_per_atom": 0, "magnetic_order": "none"}, "notes_on_the_results": {"notes": ["The bands are r²SCAN's, corrected by a fit to HSE06's own levels at 36 k-points. Near the edges the fit misses a point that is left out of it by about 4 meV, on average.", "The bands have a gap of 3.48 eV, against a gap of 2.15 eV in r²SCAN with spin–orbit coupling.", "Within 0.3 eV of their top, the valence bands have maxima at A (one valley), at A (one valley, 0.08 eV lower), at a point near k = (0.5, 0.33, 0.5) (one valley, in one spin–orbit branch, 0.25 eV lower), at Γ (one valley, in one spin–orbit branch, 0.26 eV lower) and further off at other points. Here k is in the reciprocal axes of the conventional cell. Valleys with a barrier of under 15 meV between them count as one. Where the coupling parts the spins, a valley that is named for a point may lie beside it. Where two bands cross, the interpolation can make the crossing look like a valley.", "The sums count the calculated bands' states within 1.2 eV of the band edges, with BoltzTraP2's limit on the Fermi function's argument (fd._FD_XMAX) set to 60. For the second set, our script finds the mean squared velocity at each energy in bins of 0.005 meV, on up to eight randomly shifted k-meshes.", "BoltzTraP2 interpolated the bands from 165 k-points that symmetry leaves distinct, and misses further points near the edges by about 1 meV. The crystal's lattice planes lie up to 8.5 Å apart, so each k-point near a band edge was put on a line of 12 across the zone, at right angles to those planes. As a check, the sums were repeated with lines of half as many, and with a Fourier series that is smoother from one line to the next, each time with other random shifts. That changes the given tables of Seebeck coefficients and conductivities by 3% or less, with a coefficient's size taken as at least 86 μV/K and at most 500.", "The highest power factor is sought among the dopings of 10¹⁷ to 10²¹ per cm³ that give the coefficient the carriers' own sign, and leave the Fermi level within 0.5 eV of the gap. At 900 K it is still rising at one of those limits."]}, "run_times": {"this_property": ["r²SCAN+SOC single point with band energies, 6 runs (28 atoms, 36 k-points): from 29 s (bands at 6 k-points) to 2.0 min (bands at 43 k-points) on 16 vCPUs (Intel Xeon), summing to 6.7 min.", "Gaussian-process model of a hybrid's correction to the bands, 3 runs: 1 to 2 s each on 4 vCPUs (AMD EPYC), summing to 5 s.", "HSE06+SOC single point with band energies, 5 runs (28 atoms, 18 k-points, bands at 6 k-points, light settings): 3.7 to 6.1 min each on 32 vCPUs (Intel Xeon), summing to 24 min.", "r²SCAN+SOC single point with band energies, 2 runs (28 atoms, 36 k-points, bands at 45 k-points): 2.4 to 2.5 min each on 16 vCPUs (Intel Xeon).", "BoltzTraP2, band interpolation and Boltzmann transport, 3 runs (28 atoms, 40 bands): from 40 s (106 irreducible k-points) to 45 s (165 irreducible k-points) on 4 vCPUs (AMD EPYC), summing to 2.1 min.", "BoltzTraP2, band interpolation and search for valleys (28 atoms, 40 bands, 81 irreducible k-points): 3 s on 4 vCPUs (AMD EPYC).", "Together these used 16 vCPU-hours."]}}